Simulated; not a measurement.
{"material": "amorphous Ti₅₃Ta₃₀Nb₁₁Si₆ oxide", "family": "optical oxide films and glasses", "design": {"base": "Ti", "second": "Nb", "second_percent": 11, "third": "Si", "third_percent": 6, "fourth": "Ta", "fourth_percent": 30}, "nominal_atomic_percent": {"Nb": 3.43, "O": 68.8, "Si": 1.87, "Ta": 9.36, "Ti": 16.54}, "method": "One cell of this glass, which learned potentials quenched from the melt and DFT then relaxed. One cell's values scatter about the glass's. Springs kept the hot anions from pairing. So fast a quench leaves more disorder than a real glass has, and the composition may really crystallise or unmix. VASP then calculated the cells in r²SCAN+rVV10 at one k-point, without spin. A cell counts as relaxed if no force is over 0.15 eV/Å. A learned potential proposes how the ions follow a strain or a field, and directions in which it slides are pinned. That can leave one cell's modulus a fifth too high. The moduli are Voigt's averages, an upper bound. Neighbours are counted within 1.32 times the cation's usual distance to its three nearest anions, and their means are over the cations. The mean bond length averages each kind of bond's median. The formation energy is from the elements' crystals and molecules, whose runs had their own cutoff and k-meshes, with no correction. The electrons' responses are plain r²SCAN's. The spectrum is of independent electrons on a finer mesh, with the empty bands raised by HSE06's shift. Tauc's line is fitted where α is 30,000 to 200,000 per cm, and no gap is given where it ends well below the cells' lowest transitions. The index is at 633 nm, from ε∞ in a finite field, with that spectrum's dispersion.", "check_against_measurements": {"summary": "Against measurements on dense films and bulk glasses of oxides and oxynitrides, this method's mean error, and its root-mean-square error in a change, were: density 1% low and 5% (45 cases); Young's modulus 18% low and 21% (29 cases); index 1% high and 3% (34 cases); dielectric constant κ 3% low and 37% (76 cases); Tauc gap 13% low and 23% (31 cases, and 1 with no value). Over amorphous materials of all sorts, they were 1% high and 2% for 50 bond lengths, and 1% high and 13% for 53 coordination numbers. No formation energy or thermal conductivity was compared.", "properties": {"density": {"bar": "met", "least_change_taken_as_resolved": "12%"}, "Young's modulus": {"bar": "missed, with an error in a change of 21% (23% among films), against a bar of 11% and 64% for predicting no change", "least_change_taken_as_resolved": "26%"}, "refractive index": {"bar": "missed, with an error in a change of 4.1% among films, against a bar of 3.5% and 19% for predicting no change", "least_change_taken_as_resolved": "7%"}, "dielectric constant κ": {"bar": "missed, with an error in a change of 37% (45% among films), against a bar of 15% and 90% for predicting no change", "least_change_taken_as_resolved": "57%"}, "Tauc gap": {"bar": "missed, with an error in a change of 23%, against a bar of 9% and 39% for predicting no change", "least_change_taken_as_resolved": "26%"}, "mean bond length": {"bar": "missed, with an error in a change of 2.7% among films, against a bar of 2% and 22% for predicting no change", "least_change_taken_as_resolved": "4%"}, "mean coordination number": {"bar": "missed, with an error in a change of 13% (15% among films), against a bar of 10% and 69% for predicting no change", "least_change_taken_as_resolved": "17%"}}}, "atoms_in_the_cell": {"Nb": 4, "O": 71, "Si": 2, "Ta": 10, "Ti": 16}, "density_g_per_cm3": 5.348, "youngs_modulus_gpa": 108.835, "mean_coordination": 5.594, "mean_bond_length_angstrom": 1.936, "formation_energy_ev_per_atom": -3.106, "bulk_modulus_gpa": 97.334, "shear_modulus_gpa": 41.425, "failures": [], "structure_from_the_learned_potential": {"cubic_cell_side_angstrom": 10.895, "positions_angstrom": {"Nb": [[0.187, 5.28, 4.713], [3.846, 0.466, 1.958], [6.297, 9.803, 4.831], [10.216, 3.075, 9.741]], "O": [[7.445, 5.759, 3.325], [7.431, 3.811, 5.327], [3.674, 0.028, 0.178], [2.817, 6.032, 9.164], [1.036, 7.508, 10.284], [1.863, 6.099, 3.875], [3.479, 1.36, 3.938], [0.064, 2.567, 8.097], [10.341, 9.046, 7.906], [5.076, 6.373, 2.439], [3.714, 8.608, 10.209], [3.787, 4.114, 2.428], [2.609, 3.757, 8.298], [6.131, 0.758, 5.779], [6.025, 8.551, 3.492], [4.661, 9.541, 5.695], [0.293, 5.008, 9.21], [10.415, 7.055, 4.897], [10.386, 9.375, 0.812], [4.939, 5.156, 4.945], [7.666, 6.258, 0.737], [1.635, 5.291, 0.687], [2.974, 6.326, 6.662], [7.205, 3.814, 1.471], [8.009, 0.268, 7.531], [8.435, 8.222, 2.795], [6.915, 1.006, 9.677], [5.302, 7.457, 7.41], [4.951, 4.82, 8.04], [8.575, 2.113, 3.306], [6.666, 8.451, 0.67], [1.87, 8.642, 5.552], [8.643, 9.787, 9.815], [9.324, 2.09, 5.986], [2.3, 1.555, 1.887], [2.409, 0.999, 8.331], [9.426, 1.434, 10.219], [7.855, 0.358, 1.116], [5.374, 1.668, 1.323], [3.543, 3.274, 0.092], [4.477, 2.843, 6.005], [0.73, 2.857, 0.151], [3.849, 7.502, 4.47], [0.512, 6.96, 7.238], [4.854, 0.072, 8.382], [0.566, 8.945, 3.452], [9.868, 10.021, 5.708], [5.856, 3.904, 10.38], [6.68, 2.821, 7.49], [10.583, 6.571, 1.741], [7.501, 8.982, 5.957], [9.518, 7.275, 10.201], [6.088, 2.813, 3.418], [1.275, 4.4, 6.12], [2.92, 9.03, 7.864], [7.924, 10.77, 3.889], [0.093, 0.837, 3.669], [9.513, 4.492, 0.179], [9.761, 4.476, 3.717], [9.781, 4.817, 6.309], [7.622, 8.089, 8.285], [7.174, 5.64, 6.919], [1.279, 10.089, 9.773], [5.573, 0.24, 3.261], [4.327, 5.839, 0.07], [1.572, 1.825, 5.661], [2.569, 7.543, 1.798], [3.212, 9.82, 2.877], [8.588, 3.857, 8.893], [1.292, 3.523, 3.201], [6.801, 6.236, 9.456]], "Si": [[6.676, 6.788, 7.914], [8.198, 0.37, 10.422]], "Ta": [[10.176, 8.269, 2.262], [3.732, 8.047, 6.514], [6.762, 7.265, 2.278], [5.73, 4.25, 6.458], [9.447, 0.771, 4.696], [2.039, 3.574, 1.318], [1.592, 5.491, 7.715], [3.238, 10.386, 9.21], [2.37, 8.253, 3.521], [2.92, 7.113, 10.843]], "Ti": [[7.566, 4.692, 10.634], [0.153, 8.373, 6.102], [3.893, 5.666, 3.614], [8.602, 9.527, 7.422], [7.15, 1.17, 2.555], [10.73, 5.954, 10.807], [1.637, 1.846, 3.874], [5.305, 3.458, 1.311], [5.092, 1.8, 4.658], [6.382, 1.053, 7.923], [7.733, 7.777, 10.277], [4.054, 4.557, 9.629], [1.771, 2.366, 7.401], [10.812, 9.028, 9.875], [8.656, 3.66, 6.862], [7.902, 4.053, 3.505]]}}, "structure_relaxed_by_dft": {"cubic_cell_side_angstrom": 10.873, "positions_angstrom": {"Nb": [[0.145, 5.457, 4.924], [3.92, 0.533, 1.902], [6.286, 9.756, 4.764], [10.205, 3.066, 9.786]], "O": [[7.48, 5.752, 3.345], [7.514, 3.812, 5.398], [3.722, 0.087, 0.129], [2.812, 5.982, 9.184], [1.05, 7.493, 10.312], [1.754, 6.017, 4.008], [3.496, 1.386, 3.885], [10.722, 2.65, 7.988], [10.332, 8.874, 7.833], [5.126, 6.244, 2.472], [3.615, 8.624, 10.197], [3.764, 4.096, 2.414], [2.58, 3.718, 8.254], [6.131, 0.709, 5.773], [5.913, 8.531, 3.424], [4.656, 9.503, 5.67], [0.285, 5.038, 9.183], [10.255, 7.285, 4.652], [10.308, 9.167, 0.933], [4.875, 5.072, 4.927], [7.679, 6.254, 0.736], [1.638, 5.275, 0.684], [2.962, 6.325, 6.71], [7.223, 3.818, 1.489], [8.009, 0.233, 7.491], [8.342, 8.235, 2.844], [6.878, 0.896, 9.616], [5.144, 7.583, 7.617], [4.999, 4.772, 8.029], [8.628, 2.14, 3.257], [6.629, 8.418, 0.652], [1.874, 8.652, 5.498], [8.707, 9.756, 9.846], [9.389, 2.008, 5.9], [2.32, 1.54, 1.828], [2.215, 1.027, 8.337], [9.393, 1.429, 10.212], [7.818, 0.369, 1.114], [5.421, 1.748, 1.343], [3.585, 3.272, 0.074], [4.537, 2.834, 6.027], [0.805, 2.825, 0.06], [3.823, 7.435, 4.507], [0.44, 6.7, 6.781], [4.725, 0.169, 8.319], [0.708, 9.038, 3.336], [9.878, 9.993, 5.637], [5.893, 3.908, 10.366], [6.75, 2.794, 7.479], [10.514, 6.503, 1.782], [7.498, 8.922, 5.887], [9.513, 7.222, 10.12], [6.138, 2.817, 3.493], [1.238, 4.292, 6.172], [2.772, 9.08, 7.834], [7.905, 10.77, 3.855], [0.144, 0.784, 3.529], [9.55, 4.46, 0.23], [9.799, 4.539, 3.876], [9.64, 4.806, 6.455], [7.536, 8.177, 8.291], [6.963, 5.884, 6.742], [1.197, 10.09, 9.835], [5.586, 0.26, 3.244], [4.386, 5.836, 0.058], [1.553, 1.731, 5.639], [2.697, 7.358, 1.907], [3.333, 9.819, 2.788], [8.53, 3.85, 8.978], [1.296, 3.447, 3.121], [6.852, 6.227, 9.392]], "Si": [[6.565, 6.892, 7.911], [8.177, 0.349, 10.404]], "Ta": [[10.137, 8.141, 2.475], [3.663, 8.078, 6.531], [6.753, 7.232, 2.266], [5.832, 4.273, 6.417], [9.477, 0.756, 4.571], [2.077, 3.551, 1.307], [1.603, 5.419, 7.716], [3.133, 10.412, 9.187], [2.46, 8.339, 3.487], [2.931, 7.074, 10.855]], "Ti": [[7.59, 4.686, 10.59], [0.131, 8.407, 6.014], [3.847, 5.652, 3.63], [8.603, 9.481, 7.326], [7.137, 1.233, 2.54], [10.733, 5.956, 10.819], [1.646, 1.819, 3.822], [5.336, 3.561, 1.31], [5.094, 1.798, 4.683], [6.335, 1.03, 7.864], [7.74, 7.774, 10.253], [4.069, 4.542, 9.579], [1.617, 2.372, 7.334], [10.724, 8.998, 9.961], [8.79, 3.442, 6.986], [7.969, 4.064, 3.579]]}}, "run_times": ["melt and quench on the learned potential PET-MAD-S 1.6 (with VASP's single points, to correct its pressure), 6 runs (96 to 103 atoms): 3,467 to 8,192 s each on 4 vCPUs (Intel Xeon).", "r²SCAN+rVV10 relaxation in VASP, 6 runs (96 to 103 atoms): 588 to 1,933 s each on 16 vCPUs (AMD EPYC, Intel Xeon).", "r²SCAN response to a field in VASP, 4 runs (96 to 103 atoms): 1,063 to 2,549 s each on 16 vCPUs (AMD EPYC, Intel Xeon).", "r²SCAN+rVV10 force constants in VASP, 4 runs (96 to 103 atoms): 589 to 948 s each on 16 vCPUs (AMD EPYC).", "r²SCAN+rVV10 elastic constants in VASP, 6 runs (96 to 103 atoms): 927 to 1,874 s each on 16 vCPUs (AMD EPYC).", "HSE06 levels in VASP, 4 runs (96 to 103 atoms): 236 to 362 s each on 16 vCPUs (AMD EPYC).", "r²SCAN optical spectrum in VASP, 4 runs (96 to 103 atoms): 628 to 914 s each on 16 vCPUs (AMD EPYC, Intel Xeon)."]}